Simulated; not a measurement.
{"formula": "MgIrGa5", "space_group": "P4/mmm", "property": "electric field gradients and quadrupole couplings", "method": {"name": "r²SCAN", "program": "dft", "known_error": "These runs use's own PAW data, which differ from the ground state's."}, "notes": ["The gradients are for atoms at rest. Vzz is the tensor's principal value of largest size. A coupling is the size of eQVzz/h, for the isotope's tabulated quadrupole moment Q (Stone, IAEA, INDC(NDS)-0833, 2021). A site's number counts its element's sites in the structure's order.", "Spin–orbit coupling is left out, which can move the gradients at and beside Ir. In our tests it moved some heavy elements' by next to nothing, and Bi's in Bi₂Se₃ by over half."], "caution": "Some of these results are doubtful; see the notes after them.", "structure": {"cell": {"a": 4.518, "c": 5.794}, "sites": [["Mg", "1a", 0, 0, 0], ["Ir", "1b", 0, 0, 0.5], ["Ga", "1c", 0.5, 0.5, 0], ["Ga", "4i", 0, 0.5, 0.2786]], "relaxed_in": "r²SCAN", "starting_structure": "a guess, made by putting other elements into a known structure and scaling its cell"}, "values": {"sites": {"Mg": {"Vzz_1e21_V_per_m2": -1.77, "asymmetry": 0.0, "isotope": "25Mg", "quadrupole_coupling_size_MHz": 8.52, "highest_NQR_line_MHz": 2.56}, "Ir": {"Vzz_1e21_V_per_m2": 10.3, "asymmetry": 0.0, "Vzz_axis": "along c (towards a neighbouring Mg)", "isotope": "191Ir", "quadrupole_coupling_size_MHz": 204, "highest_NQR_line_MHz": 102}, "Ga1": {"Vzz_1e21_V_per_m2": -4.97, "asymmetry": 0.0, "isotope": "69Ga", "quadrupole_coupling_size_MHz": 20.6, "highest_NQR_line_MHz": 10.3}, "Ga2": {"Vzz_1e21_V_per_m2": 10.1, "asymmetry": 0.87, "isotope": "69Ga", "quadrupole_coupling_size_MHz": 41.9, "highest_NQR_line_MHz": 23.4}}}, "ground_state": {"method": "r²SCAN", "program": "dft", "energy_above_hull_meV_per_atom": 68, "magnetic_order": "none"}, "notes_on_the_results": {"notes": ["By Löwdin's projections in the DFT code, Ir's d orbitals hold 8.15 electrons, and dxy + dx²−y² − (dxz + dyz)/2 − dz² is −0.05, with z along the axis of Vzz. These counts move charge from anions to cations, so they compare only between sites with like neighbours, and to about 0.03 electron. A positive imbalance makes Vzz more positive, but uneven p orbitals, which aren't counted, often outweigh it.", "The gradient at Ir is less sure than the known error says.", "At Mg, Ga1 and Ga2, a coarser mesh of k-points may change the gradient by up to a quarter, or by 0.04 × 10²¹ V/m² where it is small.", "Where the asymmetry is near 1, Vzz's sign and axis say little.", "The remaining notes are on the crystal's structure and ground state.", "The crystal's relaxation moved far from the starting structure."]}, "run_times": {"this_property": ["r²SCAN single point with electric field gradients (7 atoms, 3,240 k-points): 68 s on 4 vCPUs (Intel Xeon).", "r²SCAN single point with electric field gradients on a coarser k-mesh as a check (7 atoms, 1,568 k-points): 18 s on 4 vCPUs (Intel Xeon).", "r²SCAN single point (7 atoms, 720 k-points): 17 s on 4 vCPUs (AMD EPYC).", "Together these used 6.9 vCPU-minutes."]}}